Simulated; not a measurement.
{"series": "Knocking atoms off bare Mo(100), then modified (added N: 6 in the cell, or 7.6 per nm²), along the normal", "what_changes": "the kicked atoms", "about": "These values are gathered from the members' own records, and the series may have further members that aren't given here. A pair of members is compared in the methods that have both. The methods disagree on it if two put it in opposite orders, each by more than any stated margin, and it's otherwise too close to tell if one is within that margin. Signs are counted likewise. A percentage is null where the mean size is within the margin. Agreement between methods doesn't show that they're right.", "quantities": [{"quantity": "the least kick that takes it off, in eV", "methods_and_checks": ["Molecular dynamics in r²SCAN in VASP, on few k-points, with each threshold found to within 3%. Where surfaces are compared, each has one site, chosen for its few bonds to the host, and beside a foreign atom if any is. It needn't be the easiest site. A group's atoms all get the same velocity, and the threshold for a recoil of just one of them could be quite different. A sample was searched again in other functionals. Three thresholds in r²SCAN were checked against electron-beam damage. A threshold's largest part is the energy to free an atom, which was checked by 24 elements' cohesive energies, without zero-point or spin–orbit terms. In r²SCAN those are a mean of 0.36 eV (6%) off, and the differences between elements 0.51 eV (25%), of which 94% have the right sign. The three thresholds meet the marks that were set beforehand, but those differences miss theirs, of 20%, so a comparison between elemental solids is rough."], "members": [{"member": "Mo from atom 50, with 13 bonds to Mo and N", "r²SCAN": 7.65}, {"member": "MoN from atom 50, with 16 bonds to Mo and N", "r²SCAN": 13.9}, {"member": "N from atom 61, with 4 bonds to Mo", "r²SCAN": 7.37}]}, {"quantity": "the frozen removal energy, in eV", "methods_and_checks": ["In VASP, on few k-points. The energy to take the kicked atoms far away with every atom frozen, theirs and the slab's, as single points on the r²SCAN structure. The slab and the free atoms are each neutral, and each the lowest that a few starting spins led to. The other methods start from r²SCAN's electronic states, and only rVV10 has long-range dispersion. Nothing relaxes, so it's more than a desorption energy. It can't be measured."], "members": [{"member": "Mo from atom 50, with 13 bonds to Mo and N", "r²SCAN": 7.53, "r²SCAN+rVV10": 7.93, "PBEsol": 9.23, "RPBE": 7.12}, {"member": "MoN from atom 50, with 16 bonds to Mo and N", "r²SCAN": 10.39, "r²SCAN+rVV10": 10.9, "PBEsol": 12.0, "RPBE": 9.32}, {"member": "N from atom 61, with 4 bonds to Mo", "r²SCAN": 7.09, "r²SCAN+rVV10": 7.21, "PBEsol": 7.91, "RPBE": 6.8}], "agreement": {"margin": 0.1, "all methods": {"on_each_member's_sign": {"agree": 3, "disagree": 0}, "on_each_pair's_order": {"agree": 3, "disagree": 0}}, "r²SCAN+rVV10 against r²SCAN": {"on_each_member's_sign": {"agree": 3, "disagree": 0}, "on_each_pair's_order": {"agree": 3, "disagree": 0}, "mean_difference": 0.343, "mean_absolute_difference_as_percent_of_the_mean_size": 4.1, "mean_absolute_difference_in_changes_between_members_as_percent_of_their_mean_size": 11.8}, "PBEsol against r²SCAN": {"on_each_member's_sign": {"agree": 3, "disagree": 0}, "on_each_pair's_order": {"agree": 3, "disagree": 0}, "mean_difference": 1.38, "mean_absolute_difference_as_percent_of_the_mean_size": 16.5, "mean_absolute_difference_in_changes_between_members_as_percent_of_their_mean_size": 26.7}, "RPBE against r²SCAN": {"on_each_member's_sign": {"agree": 3, "disagree": 0}, "on_each_pair's_order": {"agree": 3, "disagree": 0}, "mean_difference": -0.59, "mean_absolute_difference_as_percent_of_the_mean_size": 7.1, "mean_absolute_difference_in_changes_between_members_as_percent_of_their_mean_size": 23.6}}}]}